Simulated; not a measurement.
{"series": "Exchange of X in Mo(O)X4 with H2, in the gas", "what_changes": "the ligand X", "about": "These values are gathered from the members' own records, and the series may have further members that aren't given here. A pair of members is compared in the methods that have both. The methods disagree on it if two put it in opposite orders, each by more than any stated margin, and it's otherwise too close to tell if one is within that margin. Signs are counted likewise. A percentage is null where the mean size is within the margin. Agreement between methods doesn't show that they're right.", "quantities": [{"quantity": "the reaction's enthalpy at 298 K, in kJ/mol", "methods_and_checks": ["Single points, in Gaussian bases, on PBE0-D3(BJ) structures, with shared vibrational and spin–orbit terms. CCSD(T) is in a triple-zeta basis, with MP2's correction to quadruple zeta. A member may never have been made. The check that follows covers only the members that are marked as within it. On 30 measured exchange enthalpies (nearly all the mean, per ligand, of replacing all of a centre's halides, methyls or hydrides with HF or water), ωB97M-V is off by a mean of 5 kJ/mol (11%), and passes the marks that were set beforehand."], "members": [{"member": "MoOF4 (X = F)", "ωB97M-V": 100.7, "PBE0-D3(BJ)": 98.9, "r²SCAN-D4": 125.9, "ωB97M(2)": 107.6, "CCSD(T)": 93.7}, {"member": "MoOCl4 (X = Cl)", "ωB97M-V": 32.7, "PBE0-D3(BJ)": 43.5, "r²SCAN-D4": 63.3, "ωB97M(2)": 47.7, "CCSD(T)": 37.0}, {"member": "MoOBr4 (X = Br)", "ωB97M-V": 24.5, "PBE0-D3(BJ)": 39.9, "r²SCAN-D4": 57.3, "ωB97M(2)": 47.0, "CCSD(T)": 34.4}], "agreement": {"margin": 4.0, "all methods": {"on_each_member's_sign": {"agree": 3, "disagree": 0}, "on_each_pair's_order": {"agree": 2, "disagree": 0, "too_close_to_tell": 1}}, "PBE0-D3(BJ) against ωB97M-V": {"on_each_member's_sign": {"agree": 3, "disagree": 0}, "on_each_pair's_order": {"agree": 2, "disagree": 0, "too_close_to_tell": 1}, "mean_difference": 8.13, "mean_absolute_difference_as_percent_of_the_mean_size": 17.7, "mean_absolute_difference_in_changes_between_members_as_percent_of_their_mean_size": 22.6}, "r²SCAN-D4 against ωB97M-V": {"on_each_member's_sign": {"agree": 3, "disagree": 0}, "on_each_pair's_order": {"agree": 3, "disagree": 0}, "mean_difference": 29.5, "mean_absolute_difference_as_percent_of_the_mean_size": 56.1, "mean_absolute_difference_in_changes_between_members_as_percent_of_their_mean_size": 10.0}, "ωB97M(2) against ωB97M-V": {"on_each_member's_sign": {"agree": 3, "disagree": 0}, "on_each_pair's_order": {"agree": 2, "disagree": 0, "too_close_to_tell": 1}, "mean_difference": 14.8, "mean_absolute_difference_as_percent_of_the_mean_size": 28.1, "mean_absolute_difference_in_changes_between_members_as_percent_of_their_mean_size": 20.5}, "CCSD(T) against ωB97M-V": {"on_each_member's_sign": {"agree": 3, "disagree": 0}, "on_each_pair's_order": {"agree": 2, "disagree": 0, "too_close_to_tell": 1}, "mean_difference": 2.4, "mean_absolute_difference_as_percent_of_the_mean_size": 13.4, "mean_absolute_difference_in_changes_between_members_as_percent_of_their_mean_size": 22.2}}}, {"quantity": "the saddle point's enthalpy over the separate reactants at 298 K, in kJ/mol", "methods_and_checks": ["Single points, in Gaussian bases, on PBE0-D3(BJ) structures, with shared vibrational and spin–orbit terms. CCSD(T) is in a triple-zeta basis, with MP2's correction to quadruple zeta. A member may never have been made. The check that follows covers only the members that are marked as within it. A check on 9 measured activation energies (of β-hydride elimination from alkyls of B, Al and Ga, and of the decay of SiH4, Si2H6 and GeH4) missed its marks, as only 5 gave a saddle in PBE0. With ωB97M-V added for such saddles, 9 of the same cases give one, and ωB97M-V is off by a mean of 10 kJ/mol (6.3%), and most on Si2H6, whose saddle lies under its products. Its changes between like molecules are 83% off, and too few are clear for a verdict. Any complex of the two reactants isn't calculated here. Where a Lewis acid meets a base such as NH3 or H2O, the barrier from their complex can be higher by 100 kJ/mol or more."], "members": [{"member": "MoOF4 (X = F)", "ωB97M-V": 166.9, "PBE0-D3(BJ)": 155.4, "r²SCAN-D4": 157.2, "ωB97M(2)": 165.0, "CCSD(T)": 164.5}, {"member": "MoOCl4 (X = Cl)", "ωB97M-V": 136.7, "PBE0-D3(BJ)": 122.9, "r²SCAN-D4": 128.5, "ωB97M(2)": 135.0, "CCSD(T)": 132.4}, {"member": "MoOBr4 (X = Br)", "ωB97M-V": 115.8, "PBE0-D3(BJ)": 105.2, "r²SCAN-D4": 112.9, "ωB97M(2)": 119.1, "CCSD(T)": 111.3}], "agreement": {"margin": 4.0, "all methods": {"on_each_member's_sign": {"agree": 3, "disagree": 0}, "on_each_pair's_order": {"agree": 3, "disagree": 0}}, "PBE0-D3(BJ) against ωB97M-V": {"on_each_member's_sign": {"agree": 3, "disagree": 0}, "on_each_pair's_order": {"agree": 3, "disagree": 0}, "mean_difference": -12.0, "mean_absolute_difference_as_percent_of_the_mean_size": 8.6, "mean_absolute_difference_in_changes_between_members_as_percent_of_their_mean_size": 6.3}, "r²SCAN-D4 against ωB97M-V": {"on_each_member's_sign": {"agree": 3, "disagree": 0}, "on_each_pair's_order": {"agree": 3, "disagree": 0}, "mean_difference": -6.93, "mean_absolute_difference_as_percent_of_the_mean_size": 5.0, "mean_absolute_difference_in_changes_between_members_as_percent_of_their_mean_size": 13.3}, "ωB97M(2) against ωB97M-V": {"on_each_member's_sign": {"agree": 3, "disagree": 0}, "on_each_pair's_order": {"agree": 3, "disagree": 0}, "mean_difference": -0.1, "mean_absolute_difference_as_percent_of_the_mean_size": 1.6, "mean_absolute_difference_in_changes_between_members_as_percent_of_their_mean_size": 10.2}, "CCSD(T) against ωB97M-V": {"on_each_member's_sign": {"agree": 3, "disagree": 0}, "on_each_pair's_order": {"agree": 3, "disagree": 0}, "mean_difference": -3.73, "mean_absolute_difference_as_percent_of_the_mean_size": 2.7, "mean_absolute_difference_in_changes_between_members_as_percent_of_their_mean_size": 4.1}}}]}